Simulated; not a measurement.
{"formula": "LiNbO3", "space_group": "R3c", "property": "the elastic constants, and the bulk, shear and Young's moduli", "method": {"name": "small strains, starting from the crystal as relaxed in r²SCAN", "program": "VASP 6.6.1", "run_in": "r²SCAN", "as_run": ["VASP strained the relaxed crystal, in r²SCAN."], "in_general": "The cell is strained slightly along each independent direction, its atoms are relaxed, and the elastic constants are read from the stresses, in the ground state's own method and magnetic order. The moduli are Hill's means for a dense polycrystal at 0 K. They say how a perfect crystal gives at first, and nothing of when it yields or breaks. Our DFT code, VASP or ABINIT gives the forces and stresses, and our own scripts fit the constants to them. Outside our DFT code they also relax the atoms, and they correct VASP's stress for its cutoff."}, "notes": ["VASP strained the relaxed crystal, in r²SCAN."], "values": {"bulk_modulus_in_GPa": 118, "shear_modulus_in_GPa": 68, "Young's_modulus_in_GPa": 171}, "structure": {"cell": {"a": 5.136, "c": 13.885}, "sites": [["Li", "6a", 0, 0, 0], ["Nb", "6a", 0, 0, 0.218], ["O", "18b", 0.0446, 0.3435, 0.2812]], "relaxed_in": "r²SCAN", "starting_structure": "a measured one from the Crystallography Open Database"}, "notes_on_the_results": {"notes": ["Elastic constants in GPa (atoms relaxed under strains of about 1%, x along a and y in the plane of a and b): C₁₁ = 210, C₁₂ = 63.9, C₁₃ = 69.9, C₃₃ = 242, C₄₄ = 60.0, C₁₄ = 10.5.", "A polycrystal, by Hill's mean: bulk modulus 118 GPa, shear modulus 67.9 GPa, Young's modulus 171 GPa, Poisson's ratio 0.26."]}, "run_times": {"this_calculation": ["The learned potential PET-OMat, finite-difference Hessian to precondition DFT's relaxation, 5 runs (10 atoms): 11 s each on 4 vCPUs, summing to 55 s.", "VASP, r²SCAN relaxation in a fixed cell for the elastic constants, 5 runs (10 atoms, 6×6×6 k-mesh): from 2.5 min (3 steps) to 10 min (5 steps) on 16 vCPUs, summing to 39 min.", "Together these used 11 vCPU-hours."]}}